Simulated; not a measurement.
{"formula": "Sc3GaAl2", "space_group": "P4/mmm", "property": "optical response and colour of a metal", "method": {"name": "r²SCAN", "program": "dft", "known_error": "In our tests on 21 metals, its reflectance near 633 nm missed the measured one by 4 percentage points in the median, but by 19 to 28 in copper, TiN and AuAl₂, and in an earlier test by 38 in VN."}, "notes": ["The spectrum is that of independent particles, without local fields or spin–orbit coupling. The free electrons' damping isn't calculated, but taken as 0.1 eV. The transitions between bands are smeared by 0.1 eV, and their lifetimes, which would smooth peaks and dips, are left out.", "A reflectance is a flat surface's at normal incidence, and the colour is that of its mirror reflection in daylight. They and ε are means over polarisations. The film is free-standing and has that mean ε, and the sunlight is AM1.5G. The sphere is far smaller than the wavelength, and a value for a range is a mean over photon energy.", "The lowest plasmon is taken as the first energy at which ε₁ rises through zero with an ε₂ under 2, or under 5 if that zero is sharp. The strongest peak of energy loss can lie far higher. Over 8 eV ε₁ often grazes zero, so the plasmon can be many eV wide, and another zero could have counted. Its energy hasn't been tested against measurement."], "values": {"unscreened_plasma_energy_of_free_electrons_eV": 3.53, "least_unscreened_plasma_energy_over_polarisations_eV": 3.4, "polarisation_of_plasmon_and_onset": "none, as they are those of the mean ε", "lowest_plasmon_eV": 14.49, "interband_onset_eV": null, "reflectance_percent": {"450 nm": 54, "550 nm": 60, "633 nm": 61, "650 nm": 61}, "permittivity_at_633_nm": {"ε1": -1.7, "ε2": 30}, "interband_ε2": {"0.5 eV": 11, "0.75 eV": 14, "1 eV": 19, "1.25 eV": 28, "1.5 eV": 40, "2 eV": 29, "3 eV": 16, "5 eV": 6.4}, "plasmonic_quality_−ε1/ε2_at_633_nm": 0.06, "colour_CIELAB": {"L*": 82, "a*": 0, "b*": 4, "C*": 4}, "sunlight_absorbed_by_an_opaque_piece_percent": 43, "daylight_through_a_10_nm_film_percent": 18, "width_of_hyperbolic_range_eV": 0.0, "absorption_of_a_small_sphere_in_water_um2_per_um3": {"400 to 700 nm": 13, "700 to 1350 nm": 3.0}, "mean_interband_ε2_from_800_to_2500_nm": 23}, "structure": {"cell": {"a": 3.357, "c": 10.093}, "sites": [["Sc", "1a", 0, 0, 0], ["Sc", "2g", 0, 0, 0.3371], ["Ga", "1d", 0.5, 0.5, 0.5], ["Al", "2h", 0.5, 0.5, 0.1671]], "relaxed_in": "r²SCAN", "starting_structure": "a calculated one from the Alexandria database"}, "ground_state": {"method": "r²SCAN", "program": "dft", "energy_above_hull_meV_per_atom": 39, "magnetic_order": "none"}, "notes_on_the_results": {"notes": ["The free electrons' plasma energy is 3.53 eV (3.6 across c and 3.4 along c). The mean ε₁ first rises through zero at 0.61 eV, but with an ε₂ of 18 that is too damped to count as a plasmon. The lowest zero that is sharp, or has little loss, is the plasmon at 14.49 eV.", "Up to 8 eV, the mean ε₂ of the transitions between bands has local peaks of 40 at 1.5 eV and 11 at 6.2 eV. It is already over 1 at 0.3 eV, the lowest energy that is looked at, so no onset is given. A clear window, in which it stays under 1 just above the plasmon, is looked for only where the plasmon lies under 5 eV.", "Between 0.5 and 5 eV, a small sphere of it in water absorbs with its most prominent peak at 4.82 eV, where its cross-section for each volume is 74 μm² per μm³ and ε is −1.4 + 5.9i for the polarisation that absorbs most. The sphere's plasmon needs ε₁ near −3.5 and a small ε₂.", "From 5.19 eV to 5.49 eV, ε₁ is negative for one polarisation and positive for another. But to count as hyperbolic it has to be larger in size than ε₂ in both, and no such range is 0.05 eV wide. Within that stretch it comes nearest at 5.36 eV, where ε is −0.47 + 6.8i across c and 0.49 + 6.7i along c."]}, "run_times": {"this_property": ["r²SCAN single point with independent-particle optics (6 atoms, 486 k-points, 78 bands, k·p interpolation between the k-points): 32 s on 4 vCPUs (AMD EPYC)."]}}